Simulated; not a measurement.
{"formula": "Na3Ac2USe6", "space_group": "C2/m", "property": "magnetic ground state among collinear orders", "method": {"name": "r²SCAN+rVV10", "program": "dft", "known_error": "On compounds of Ce, Yb and the actinides in our tests, it told rightly whether a magnet has a net moment or is an antiferromagnet in 29 of 41, and gave moments to 30 of 43 that have no magnetic order."}, "notes": ["The moments are spins alone, and a site's is that within a sphere whose radius is about 0.4 of its atom's shortest bond.", "The values with spin–orbit coupling rest on a further run, with no atom moved and the spins started along c. All the others leave it out. A small change in an actinide's spin doesn't show that the coupling matters little.", "A partly filled 5f shell has several states in r²SCAN, and a calculation can end in one that is up to 0.1 eV per atom above the lowest, with another gap and another ranking of the magnetic orders.", "The moments on uranium are the spins alone, without the orbital moment, which opposes the spin and is usually as large or larger. The real moments on uranium, and their order, may be quite different, or they may vanish.", "r²SCAN puts the filled 5f levels of uranium too high and the empty ones too low, so the real gap may be much wider than r²SCAN's.", "The ground state's two gaps alone don't show whether spin–orbit coupling has inverted the bands.", "With spin–orbit coupling a gap in r²SCAN+rVV10 is usually too narrow, unless the bands are inverted, so it needn't be nearer the real one than the gap without."], "caution": "Some of these results are doubtful; see the notes after them.", "structure": {"cell": {"a": 18.753, "b": 4.399, "c": 8.573, "beta": 100.8}, "sites": [["Na", "2a", 0, 0, 0], ["Na", "4i", 0.3345, 0, 0.6689], ["Ac", "4i", 0.3347, 0, 0.172], ["U", "2c", 0, 0, 0.5], ["Se", "4i", 0.1615, 0, 0.5743], ["Se", "4i", 0.166, 0, 0.0827], ["Se", "4i", 0.4986, 0, 0.7353]], "relaxed_in": "r²SCAN+rVV10", "starting_structure": "a calculated one from the Alexandria database"}, "values": {"magnetic_order": "ferromagnetic", "kind_of_order_is_decided_in_this_method": false, "net_moment_μB_per_formula_unit": 3.0, "magnetisation_T": 0.1, "site_moments_μB": {"U": 2.68}, "with_spin_orbit": {"sizes_of_spin_moments_μB": {"U": 2.55}, "net_spin_moment_μB_per_formula_unit": 2.89}, "without_it_on_the_same_k_points": {"sizes_of_spin_moments_μB": {"U": 2.68}, "net_spin_moment_μB_per_formula_unit": 3.0}}, "ground_state": {"method": "r²SCAN+rVV10", "program": "dft", "energy_above_hull_meV_per_atom": 10}, "notes_on_the_results": {"notes": ["By their coarse meshes of k-points, the list's energies can be several meV off.", "The magnetic order is undecided, since the lowest states are too close to rank with confidence. One of them has opposed spins and no net moment, and the values are for another.", "This is the lowest state found from eight collinear starts. The list's distances and energies, per U, are from rougher runs with fewer k-points, on the structure relaxed from parallel spins. With the full k-points, and relaxed only where that promised a gain, the best other state of short period (spins opposed in none of the pairs at 4.40 Å, none at 8.57 Å and all at 9.63 Å) lies 0.1 meV per U higher. An order that turns over less often, as with two layers up and two down, or unevenly, as with one spin in four, lies closer to parallel spins, at 0.0 meV per U with the full k-points, but isn't counted as the best other state. The list leaves out further states, from +19.3 up."]}}